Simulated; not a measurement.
{"formula": "BaF2", "space_group": "Fm-3m", "property": "the electronic and static permittivities, Born charges and optical vibrations at Γ", "method": {"name": "the dielectric response, starting from the crystal as relaxed in PBE", "program": "our DFT code", "run_in": "PBE", "as_run": ["Our DFT code calculated the response to a field and the vibrations at Γ by perturbation theory in PBE, for the relaxed crystal."], "by_quantity": ["birefringence: PBE, of the electrons alone, at long wavelengths; in size", "refractive index: PBE, of the electrons alone, at long wavelengths"], "in_general": "Perturbation theory gives the electronic permittivity and, except in most magnets, the Born charges. Where it can't take the ground state's functional, another stands in. Harmonic vibrations give the ions' part. Against measurements, r²SCAN's electronic permittivity was typically 5% off (HSE06's 2%), at worst 31% high or 66% low, and the top frequency 3%. Across 120 crystals, r²SCAN's static permittivity was typically 4% off below 20, and 21% above. Our DFT code gives the electrons' response and force constants. A repeat uses VASP. Our own scripts take slopes where runs give only forces or Berry phases, impose symmetry and sum rules, find the modes, and apply Gonze and Lee's formulas."}, "notes": ["Our DFT code calculated the response to a field and the vibrations at Γ by perturbation theory in PBE, for the relaxed crystal."], "values": {"electronic_permittivity": 2.34, "static_permittivity": 9.1, "refractive_index": 1.53, "birefringence": 0, "lowest_optical_vibration_at_Γ_in_cm⁻¹": 164, "highest_vibration_at_Γ_without_the_longitudinal_shift_in_cm⁻¹": 230, "highest_vibration_at_Γ_with_the_longitudinal_shift_in_cm⁻¹": 323}, "structure": {"cell": {"a": 6.247}, "sites": [["Ba", "4a", 0, 0, 0], ["F", "8c", 0.25, 0.25, 0.25]], "relaxed_in": "PBE", "starting_structure": "a measured one from the Crystallography Open Database"}, "notes_on_the_results": {"notes": ["Electronic permittivity ε∞, with the ions held: 2.34. Well below the gap and above the vibrations, the mean gives a refractive index of 1.530.", "Born charges in e, as means over directions: Ba +2.59, F −1.29.", "Static permittivity, with the ions free and the cell held: 9.13. The ions' part comes from the vibration at 164 cm⁻¹, whose kinetic energy is 78% F and 22% Ba.", "Optical vibrations at Γ, without the longitudinal shift, in cm⁻¹: 164* (×3), 230 (×3). Those marked * are infrared-active. The lowest one's kinetic energy is 78% F and 22% Ba, and the highest one's 100% F. With the field that a long polar wave brings, the highest frequency in any direction is 323 cm⁻¹, and that vibration's kinetic energy is 78% F and 22% Ba."]}, "run_times": {"this_calculation": ["Our DFT code, PBE DFPT Γ-point phonons, permittivity and Born charges with their ground state (3 atoms, 5×5×5 k-mesh): 10 s on 4 vCPUs (Intel Xeon)."]}}